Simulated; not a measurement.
{"material": "amorphous Si₇₄Ge₁₀Al₈Zn₈ oxide", "family": "silicate glasses and oxynitrides", "design": {"base": "Si", "second": "Ge", "second_percent": 10, "third": "Zn", "third_percent": 8, "fourth": "Al", "fourth_percent": 8, "nitrogen": 0}, "nominal_atomic_percent": {"Al": 2.78, "Ge": 3.47, "O": 65.28, "Si": 25.69, "Zn": 2.78}, "method": "One cell of this glass, which learned potentials quenched from the melt and DFT then relaxed. One cell's values scatter about the glass's. Springs kept the hot anions from pairing. So fast a quench leaves more disorder than a real glass has, and the composition may really crystallise or unmix. VASP then calculated the cells in r²SCAN+rVV10 at one k-point, without spin. A cell counts as relaxed if no force is over 0.15 eV/Å. A learned potential proposes how the ions follow a strain or a field, and directions in which it slides are pinned. That can leave one cell's modulus a fifth too high. The moduli are Voigt's averages, an upper bound. Neighbours are counted within 1.32 times the cation's usual distance to its three nearest anions, and their means are over the cations. The mean bond length averages each kind of bond's median. The formation energy is from the elements' crystals and molecules, whose runs had their own cutoff and k-meshes, with no correction. The electrons' responses are plain r²SCAN's. The spectrum is of independent electrons on a finer mesh, with the empty bands raised by HSE06's shift. Tauc's line is fitted where α is 30,000 to 200,000 per cm, and no gap is given where it ends well below the cells' lowest transitions. The index is at 633 nm, from ε∞ in a finite field, with that spectrum's dispersion.", "check_against_measurements": {"summary": "Against measurements on dense films and bulk glasses of oxides and oxynitrides, this method's mean error, and its root-mean-square error in a change, were: density 1% low and 5% (45 cases); Young's modulus 18% low and 21% (29 cases); index 1% high and 3% (34 cases); dielectric constant κ 3% low and 37% (76 cases); Tauc gap 13% low and 23% (31 cases, and 1 with no value). Over amorphous materials of all sorts, they were 1% high and 2% for 50 bond lengths, and 1% high and 13% for 53 coordination numbers. No formation energy or thermal conductivity was compared.", "properties": {"density": {"bar": "met", "least_change_taken_as_resolved": "12%"}, "Young's modulus": {"bar": "missed, with an error in a change of 21% (23% among films), against a bar of 11% and 64% for predicting no change", "least_change_taken_as_resolved": "26%"}, "refractive index": {"bar": "missed, with an error in a change of 4.1% among films, against a bar of 3.5% and 19% for predicting no change", "least_change_taken_as_resolved": "7%"}, "dielectric constant κ": {"bar": "missed, with an error in a change of 37% (45% among films), against a bar of 15% and 90% for predicting no change", "least_change_taken_as_resolved": "57%"}, "Tauc gap": {"bar": "missed, with an error in a change of 23%, against a bar of 9% and 39% for predicting no change", "least_change_taken_as_resolved": "26%"}, "mean bond length": {"bar": "missed, with an error in a change of 2.7% among films, against a bar of 2% and 22% for predicting no change", "least_change_taken_as_resolved": "4%"}, "mean coordination number": {"bar": "missed, with an error in a change of 13% (15% among films), against a bar of 10% and 69% for predicting no change", "least_change_taken_as_resolved": "17%"}}}, "atoms_in_the_cell": {"Al": 2, "Ge": 4, "O": 66, "Si": 26, "Zn": 3}, "density_g_per_cm3": 2.507, "youngs_modulus_gpa": 61.465, "mean_coordination": 4.0, "mean_bond_length_angstrom": 1.679, "formation_energy_ev_per_atom": -2.749, "bulk_modulus_gpa": 43.596, "shear_modulus_gpa": 24.294, "failures": [], "structure_from_the_learned_potential": {"cubic_cell_side_angstrom": 11.579, "positions_angstrom": {"Al": [[6.653, 6.715, 6.486], [8.622, 8.993, 6.12]], "Ge": [[10.527, 6.877, 4.546], [1.355, 8.547, 3.038], [5.909, 3.719, 11.365], [0.775, 11.054, 10.107]], "O": [[11.426, 3.281, 6.289], [11.099, 3.972, 3.747], [3.801, 3.073, 7.8], [6.626, 2.732, 5.369], [2.796, 7.939, 2.301], [2.969, 3.676, 10.236], [7.087, 9.937, 3.472], [9.973, 2.169, 8.137], [7.597, 3.5, 0.074], [0.114, 9.448, 10.054], [5.541, 3.172, 9.772], [10.549, 4.757, 8.278], [2.69, 10.929, 6.156], [1.145, 2.775, 0.344], [2.089, 10.997, 8.977], [5.637, 5.419, 11.314], [9.532, 6.016, 3.383], [7.529, 7.096, 7.941], [10.425, 8.065, 0.27], [3.792, 1.234, 9.787], [9.233, 0.059, 2.955], [7.197, 7.274, 0.918], [6.929, 8.317, 5.572], [4.464, 1.263, 5.796], [1.869, 4.236, 4.898], [4.914, 2.034, 3.364], [3.392, 8.465, 6.297], [9.585, 5.509, 10.675], [10.898, 0.385, 9.799], [4.296, 10.23, 10.261], [1.494, 0.091, 0.002], [5.293, 10.43, 5.403], [0.725, 2.522, 9.371], [3.484, 6.165, 4.111], [9.088, 1.565, 0.958], [11.466, 5.795, 5.671], [6.504, 8.923, 9.571], [2.742, 1.46, 1.886], [0.615, 4.906, 10.407], [8.832, 3.778, 6.448], [3.274, 3.926, 2.644], [4.086, 8.042, 8.833], [7.067, 5.385, 5.475], [4.95, 6.415, 6.913], [9.669, 7.65, 5.784], [4.895, 2.789, 0.866], [9.038, 8.343, 9.834], [4.562, 11.183, 7.866], [4.861, 7.911, 11.358], [4.934, 6.474, 1.98], [2.494, 6.263, 7.51], [8.331, 9.577, 7.697], [10.157, 10.712, 0.711], [4.325, 3.883, 5.108], [11.558, 1.056, 1.914], [1.803, 9.52, 4.361], [10.038, 2.872, 10.629], [9.122, 10.211, 5.05], [0.478, 9.442, 1.849], [0.288, 7.262, 3.507], [11.25, 7.039, 9.308], [0.847, 8.844, 6.771], [9.701, 4.065, 1.513], [9.483, 9.05, 2.625], [4.959, 8.369, 3.804], [8.433, 3.709, 3.837]], "Si": [[2.089, 9.425, 5.962], [8.704, 10.223, 3.529], [10.518, 9.278, 1.389], [10.779, 1.959, 9.51], [4.065, 7.269, 3.052], [9.673, 4.418, 3.087], [1.345, 1.327, 1.05], [10.049, 0.486, 1.634], [3.958, 2.522, 2.143], [10.162, 3.521, 7.286], [1.397, 3.498, 10.496], [6.042, 9.29, 4.546], [3.681, 11.314, 9.224], [5.113, 2.426, 4.928], [10.61, 8.296, 10.193], [0.292, 4.291, 5.127], [3.712, 7.361, 7.424], [4.019, 2.777, 9.336], [7.814, 8.479, 8.733], [3.226, 4.582, 4.106], [10.832, 5.458, 9.716], [4.257, 11.324, 6.282], [5.714, 6.793, 0.594], [9.103, 3.062, 0.367], [7.712, 3.942, 5.287], [4.956, 8.772, 10.001]], "Zn": [[8.653, 6.673, 0.102], [3.74, 4.725, 7.051], [0.685, 7.044, 7.299]]}}, "structure_relaxed_by_dft": {"cubic_cell_side_angstrom": 11.551, "positions_angstrom": {"Al": [[6.631, 6.699, 6.471], [8.595, 8.968, 6.123]], "Ge": [[10.498, 6.866, 4.548], [1.363, 8.519, 3.017], [5.898, 3.716, 11.311], [0.775, 11.021, 10.086]], "O": [[11.415, 3.254, 6.273], [11.065, 3.967, 3.733], [3.76, 3.063, 7.759], [6.62, 2.723, 5.372], [2.791, 7.891, 2.267], [2.968, 3.683, 10.208], [7.067, 9.912, 3.465], [9.933, 2.157, 8.113], [7.581, 3.491, 0.05], [0.121, 9.412, 10.041], [5.526, 3.173, 9.717], [10.537, 4.737, 8.246], [2.667, 10.916, 6.142], [1.152, 2.764, 0.351], [2.086, 10.954, 8.949], [5.638, 5.421, 11.265], [9.497, 6.015, 3.382], [7.51, 7.08, 7.924], [10.4, 8.024, 0.279], [3.769, 1.24, 9.766], [9.207, 0.055, 2.949], [7.189, 7.274, 0.923], [6.906, 8.3, 5.568], [4.452, 1.265, 5.786], [1.869, 4.219, 4.881], [4.922, 2.03, 3.352], [3.367, 8.455, 6.297], [9.545, 5.498, 10.631], [10.866, 0.375, 9.783], [4.285, 10.218, 10.259], [1.5, 0.082, 0.005], [5.273, 10.406, 5.394], [0.733, 2.506, 9.343], [3.468, 6.155, 4.112], [9.079, 1.574, 0.96], [11.444, 5.777, 5.663], [6.476, 8.892, 9.564], [2.753, 1.441, 1.888], [0.61, 4.895, 10.389], [8.83, 3.793, 6.403], [3.273, 3.915, 2.629], [4.055, 8.028, 8.833], [7.039, 5.38, 5.45], [4.929, 6.409, 6.901], [9.638, 7.618, 5.803], [4.892, 2.788, 0.852], [9.013, 8.321, 9.821], [4.552, 11.147, 7.851], [4.836, 7.9, 11.363], [4.947, 6.43, 1.994], [2.474, 6.243, 7.5], [8.302, 9.565, 7.694], [10.124, 10.682, 0.702], [4.325, 3.879, 5.093], [11.538, 1.041, 1.923], [1.828, 9.503, 4.33], [10.034, 2.872, 10.601], [9.105, 10.173, 5.045], [0.485, 9.419, 1.83], [0.29, 7.244, 3.504], [11.219, 7.017, 9.271], [0.809, 8.818, 6.721], [9.674, 4.085, 1.493], [9.468, 9.018, 2.628], [4.934, 8.35, 3.794], [8.394, 3.707, 3.8]], "Si": [[2.067, 9.412, 5.939], [8.684, 10.192, 3.525], [10.493, 9.252, 1.384], [10.754, 1.947, 9.478], [4.057, 7.239, 3.04], [9.644, 4.421, 3.069], [1.353, 1.315, 1.059], [10.027, 0.485, 1.632], [3.962, 2.511, 2.131], [10.143, 3.5, 7.255], [1.397, 3.488, 10.473], [6.019, 9.267, 4.535], [3.672, 11.289, 9.209], [5.111, 2.419, 4.918], [10.585, 8.263, 10.172], [0.295, 4.27, 5.113], [3.685, 7.347, 7.422], [4.0, 2.777, 9.296], [7.786, 8.461, 8.725], [3.221, 4.569, 4.091], [10.803, 5.437, 9.684], [4.236, 11.3, 6.27], [5.708, 6.778, 0.603], [9.088, 3.067, 0.356], [7.695, 3.939, 5.26], [4.928, 8.752, 10.002]], "Zn": [[8.653, 6.674, 0.114], [3.745, 4.722, 7.018], [0.668, 7.021, 7.281]]}}, "run_times": ["melt and quench on the learned potential PET-MAD-S 1.6 (with VASP's single points, to correct its pressure), 6 runs (98 to 103 atoms): 6,762 to 8,272 s each on 4 vCPUs (AMD EPYC).", "r²SCAN+rVV10 relaxation in VASP, 6 runs (98 to 103 atoms): 562 to 30,652 s each on 16 vCPUs (AMD EPYC).", "r²SCAN response to a field in VASP, 4 runs (101 to 103 atoms): 1,486 to 2,497 s each on 16 vCPUs (AMD EPYC, Intel Xeon).", "r²SCAN response to a field in VASP (again, by damped steps, as the Born charges had missed their sum rule), 2 runs (101 atoms): 1,564 to 4,470 s each on 16 vCPUs (AMD EPYC, Intel Xeon).", "r²SCAN+rVV10 force constants in VASP, 4 runs (101 to 103 atoms): 1,077 to 1,777 s each on 16 vCPUs (AMD EPYC, Intel Xeon).", "r²SCAN+rVV10 elastic constants in VASP, 6 runs (98 to 103 atoms): 1,974 to 3,088 s each on 16 vCPUs (AMD EPYC).", "HSE06 levels in VASP, 4 runs (101 to 103 atoms): 227 to 268 s each on 16 vCPUs (AMD EPYC).", "r²SCAN optical spectrum in VASP, 4 runs (101 to 103 atoms): 548 to 985 s each on 16 vCPUs (AMD EPYC, Intel Xeon)."]}